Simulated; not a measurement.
{"formula": "Er3Pt", "space_group": "Pnma", "property": "plasma frequency and Fermi velocity", "method": {"name": "r²SCAN", "program": "Our DFT code and BoltzTraP2 26.3.1", "known_error": "In our tests on 28 metals, its plasma frequencies missed the measured ones by 13% in the median and were mostly too high, most of all in the magnets Fe and FeSn, at 1.7 and 2.6 times the measured."}, "notes": ["BoltzTraP2 interpolated the bands from 1540 irreducible k-points. The sums over the Fermi surface are at 300 K, without spin–orbit coupling. The plasma frequency is Drude's, unscreened. All electrons are taken to have one mean free path λ, which isn't calculated. Correlations that make electrons heavier are left out.", "These are the figures of the magnetic order that is given, and can change much with that order.", "The remaining notes are on the crystal's structure and ground state.", "Er is calculated as trivalent, with its 4f electrons held in the core, so their moment and levels are left out. Its PAW file is pslibrary's, regenerated with an added f projector that was set by agreement with VASP.", "The ground state's values with spin–orbit coupling are our DFT code's without it, plus the changes that VASP finds in r²SCAN, since our DFT code can't add it with our PAW files that hold 4f electrons in the core."], "caution": "The crystal's structure or ground state is in some doubt; see the notes after the results.", "structure": {"cell": {"a": 6.964, "b": 9.492, "c": 6.385}, "sites": [["Er", "4c", 0.0266, 0.25, 0.1316], ["Er", "8d", 0.176, 0.0618, 0.6808], ["Pt", "4c", 0.3856, 0.25, 0.95]], "relaxed_in": "r²SCAN", "starting_structure": "a calculated one from the Materials Project"}, "values": {"plasma_frequency_eV": 1.96, "rms_fermi_velocity_1e5_m_per_s": 2.07, "resistivity_times_mean_free_path_1e-16_ohm_m2": 28.9, "lowest_plasma_frequency_eV": 1.9, "highest_plasma_frequency_eV": 2.04, "resistivity_times_mean_free_path_along_best_axis_1e-16_ohm_m2": 25.2, "resistivity_times_mean_free_path_along_worst_axis_1e-16_ohm_m2": 31.9, "spin_polarisation_of_current_percent": 1}, "ground_state": {"method": "r²SCAN", "program": "our DFT code", "energy_above_hull_meV_per_atom": 6, "magnetic_order_without_4f_moments": "ferromagnetic", "kind_of_order_is_decided_in_this_method": false}, "notes_on_the_results": {"notes": ["The plasma frequency is 2.04 eV along a, 1.95 along b and 1.90 along c, with a root mean square of 1.96.", "The resistivity times λ is 25.2 × 10⁻¹⁶ Ω m² along a, 30.7 along b and 31.9 along c, with a harmonic mean of 28.9.", "The mean plasma frequency is 1.40 eV for the majority spin and 1.38 eV for the minority spin, which add in squares. In these sums the two spins have 0.55 and 0.36 states per eV and atom, with root-mean-square velocities of 1.90 and 2.31 × 10⁵ m/s. With one relaxation time, the current's spin polarisation is 1%, in favour of the majority spin.", "The remaining notes are on the crystal's structure and ground state.", "The magnetic order is undecided, since the lowest states are too close to rank with confidence. DFT often gives a metal weak moments, outside its 4f shells, that the real one lacks, so this one's may not be real.", "Its lanthanide's own metal may have a lower magnetic order or stacking than we have counted, which could raise the energy above the hull slightly."]}, "run_times": {"this_property": ["Our DFT code, r²SCAN single point with band energies, 13 runs (16 atoms, 240 k-points, spin-polarised): from 84 s (bands at 45 k-points) to 2.8 min (bands at 320 k-points) on 16 vCPUs (AMD EPYC), summing to 25 min.", "BoltzTraP2, band interpolation and Boltzmann transport, 5 runs (16 atoms, 22 bands): from 3 s (45 irreducible k-points) to 19 s (1,540 irreducible k-points) on 4 vCPUs (Intel Xeon), summing to 35 s.", "Together these used 6.7 vCPU-hours."]}}